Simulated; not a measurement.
{"formula": "Ga2BiSb", "space_group": "P-4m2", "property": "relaxed structure and formation energy", "method": {"name": "r²SCAN+rVV10", "program": "our DFT code", "known_error": "On compounds with a large volume per atom in our tests, it missed measured formation enthalpies by 0.06 eV per atom and volumes by 1.7% on average. Its competing phases and elements may have used one too. Put on one zero, their energies agreed within 0.13 meV per atom in nine of ten, but about one magnetic run in fifty ended in another state."}, "notes": ["A learned potential took the relaxation's first steps, and DFT finished it. No distortion of lower symmetry was looked for, except any that an order of spins or orbitals brings, so the crystal may be unstable against one.", "The values with spin–orbit coupling rest on a further run, with no atom moved. All the others leave it out. In our tests on six compounds, our DFT code and VASP differed by 0.01 eV per atom on average in the coupling's effect on the formation energy.", "The hull is built from a list of measured and predicted phases of these elements, in the same method. Most of those were relaxed by a learned potential and then loosely by DFT, which in a few left the potential's cell as it was.", "Without spin–orbit coupling, which lowers free atoms of Tl, Pb, Bi and Po, the cohesive energy is too high."], "caution": "Some of these results are doubtful; see the notes after them.", "values": {"formation_energy_eV_per_atom": -0.095, "energy_above_hull_meV_per_atom": 8, "cohesive_energy_eV_per_atom": 2.95, "band_gap_eV": 0.0, "states_at_fermi_level_per_eV_per_atom": 0.008, "unenhanced_sommerfeld_coefficient_mJ_per_K2_per_mol_of_atoms": 0.02, "density_g_per_cm3": 6.52, "volume_Å3_per_atom": 29.92, "magnetic_order": "none", "formation_energy_with_spin_orbit_eV_per_atom": -0.078, "band_gap_with_spin_orbit_eV": 0.0, "states_at_fermi_level_with_spin_orbit_per_eV_per_atom": 0.03, "dimensions_of_bonding": 3, "is_polar": false, "nearest_neighbours_Å": {"Ga–Sb": 2.66, "Ga–Bi": 2.72}, "neighbours": {"Ga": "2 Sb at 2.66 Å and 2 Bi at 2.72 Å", "Bi": "4 Ga at 2.72 Å [tetrahedron]", "Sb": "4 Ga at 2.66 Å [tetrahedron]"}, "lowest_mixture_of_other_formulas": [{"formula": "GaSb", "space_group": "F-43m", "share_of_atoms": 0.5, "formation_energy_eV_per_atom": -0.206, "structure_is_from": "the Materials Project"}, {"formula": "Bi", "share_of_atoms": 0.25}, {"formula": "Ga", "share_of_atoms": 0.25}], "energy_above_that_mixture_meV_per_atom": 8}, "structure": {"cell": {"a": 4.387, "c": 6.22}, "sites": [["Ga", "2g", 0, 0.5, 0.2574], ["Bi", "1a", 0, 0, 0], ["Sb", "1c", 0.5, 0.5, 0.5]], "relaxed_in": "r²SCAN+rVV10", "before_relaxation": {"source": "a calculated one from the Alexandria database", "space_group": "P-4m2", "cell": {"a": 4.478, "c": 6.33}, "sites": [["Ga", "2g", 0, 0.5, 0.2577], ["Bi", "1a", 0, 0, 0], ["Sb", "1c", 0.5, 0.5, 0.5]]}}, "notes_on_the_results": {"notes": ["The states at the Fermi level are averaged over about 0.1 eV. The mesh of k-points doesn't resolve so few, so they and the Sommerfeld coefficient are only rough.", "The formation energy is relative to α-Ga, rhombohedral Bi and rhombohedral Sb.", "Another structure of this formula, one from our own calculations in space group I-42d, lies 3 meV per atom below the crystal, which counts as a tie, and has nearly the same volume.", "No moments survive from a start with parallel spins.", "Any gap is under 0.05 eV, as the valence and conduction bands touch or nearly do. They are at most 0.01 eV apart.", "With spin–orbit coupling it has no gap, as the valence and conduction bands overlap by at least 0.34 eV. Without it there is none, as they touch.", "Its bands, in r²SCAN+rVV10, touch or overlap only slightly, and that functional can close a real gap."]}, "run_times": {"relaxation_and_ground_state": ["The learned potential PET-MAD, first guess at the structure, which DFT may not use (4 atoms): 13 s on 4 vCPUs (AMD EPYC).", "Our DFT code, r²SCAN+rVV10 single point, 3 runs (4 atoms): from 6 s (72 k-points, spin-polarised) to 10 s (256 k-points, spin-polarised, light settings) on 4 vCPUs (AMD EPYC), summing to 22 s.", "Our DFT code, r²SCAN+rVV10 relaxation (4 atoms, 294 k-points, 5 steps): 12 s on 4 vCPUs (AMD EPYC).", "Our DFT code, r²SCAN+rVV10 relaxation (4 atoms, 1,694 k-points, 4 steps): 14 s on 16 vCPUs (AMD EPYC).", "Our DFT code, r²SCAN+rVV10 single point with band energies, 2 runs (4 atoms, 392 k-points): 10 s (bands at 17 k-points) and 15 s (bands at 186 k-points) on 4 vCPUs (AMD EPYC).", "Our DFT code, r²SCAN+rVV10 single point with band energies (4 atoms, 392 k-points, bands at 558 k-points): 8 s on 16 vCPUs (AMD EPYC).", "Our DFT code, r²SCAN+rVV10 single point with density of states (4 atoms, 1,372 k-points): 31 s on 4 vCPUs (AMD EPYC).", "Our DFT code, r²SCAN+rVV10+SOC single point with density of states (4 atoms, 1,372 k-points): 16 s on 16 vCPUs (AMD EPYC).", "Our DFT code, r²SCAN+rVV10+SOC single point with band energies (4 atoms, 1,372 k-points, bands at 11 k-points): 17 s on 16 vCPUs (AMD EPYC).", "Together these used 22 vCPU-minutes."]}}